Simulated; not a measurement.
{"formula": "Sc4ZrCo", "space_group": "C2/m", "property": "magnetocrystalline anisotropy and orbital moments", "method": {"name": "r²SCAN with spin–orbit coupling, in the projected form, by second variation, summed by tetrahedra, without the spins' canting", "program": "dft", "known_error": "On 20 ferromagnetic metals in our tests, given their measured structures and orders, it had the measured easy direction for 16 and the anisotropy constant within a factor of two for 10, but another order can reverse its sign. r²SCAN has no unique form for spins that can tilt. On 60 random magnets with small cells, in the DFT code but with smearing, older PAW data and coarser k-meshes, the spin–orbit part in its multicollinear form, which we trust less, differed from the projected form's by a median of 21%, and had the other sign for 6."}, "notes": ["The anisotropy is for 0 K, and includes the dipolar energy. We haven't tested the orbital moments against measurements.", "An element's sites are numbered as they come in the structure.", "The remaining notes are on the crystal's structure and ground state.", "r²SCAN puts the magnetic metals Cr, Fe and Co too low in energy beside many of their compounds, so one that has been made can seem unstable, most of all where that element is among its competing phases.", "r²SCAN can give a metal moments that are too large, or that the real one lacks, and can choose the wrong order."], "values": {"anisotropy_constant_MJ_per_m3": 0.069, "anisotropy_energy_meV_per_magnetic_atom": 0.055, "easy_axis": "[−0.12 0 1]", "hard_axis": "[403]", "direction_is_clear_of_the_k_point_error": true, "orbital_moments_μB": {"spins along [−0.12 0 1]": {"Sc1": -0.003, "Sc2": -0.001, "Zr": -0.018, "Co": 0.044}, "spins along b": {"Sc1": -0.004, "Sc2": -0.005, "Zr": -0.01, "Co": 0.044}}}, "structure": {"cell": {"a": 11.097, "b": 3.271, "c": 7.613, "beta": 111.46}, "sites": [["Sc", "4i", 0.3337, 0, 0.2056], ["Sc", "4i", 0.3682, 0, 0.6352], ["Zr", "2a", 0, 0, 0], ["Co", "2c", 0, 0, 0.5]], "relaxed_in": "r²SCAN", "starting_structure": "a calculated one from the Alexandria database"}, "ground_state": {"method": "r²SCAN", "program": "dft", "energy_above_hull_meV_per_atom": 57, "magnetic_order": "ferrimagnetic"}, "notes_on_the_results": {"notes": ["Spin–orbit coupling is added to the collinear state by second variation. In r²SCAN the spin moments within atomic spheres are Sc1 −0.05, Sc2 −0.04, Zr −0.45, Co 1.27 μB. The magnetic atoms are taken to be those of Co.", "The easiest direction is [−0.12 0 1]. Spins along b cost 0.055 meV per magnetic atom more, and along [403], the hardest, 0.107. The barrier between the first two is K = 0.069 MJ/m³, to within about 0.003 from the k-points and how they are summed.", "In meV per magnetic atom, the energy along b less that along [−0.12 0 1] is made of +0.069 from spin–orbit coupling in second variation with smearing, −0.004 from removing the smearing and −0.010 from the dipolar fields between the atoms (without a sample's shape). Half the change in each element's spin–orbit energy is Sc −0.015, Zr +0.116, Co −0.031. That splits what two elements cause together equally between them, and would add up to the first part if second order were exact.", "Orbital moments are means over a site's atoms, projected on orthogonalised (Löwdin) atomic orbitals, in second variation, and positive where parallel to the atom's spin.", "The dipolar part is summed over the spin density of the run without spin–orbit coupling. It leaves out each atom's field on itself, taking an atom to be all the points that lie nearest to it. With touching spheres as the atoms, it would be −0.009 meV per magnetic atom, in place of −0.010.", "In its projected form, r²SCAN sees the spin density only along the direction that is being tested, so a tilt of the spins away from that direction has no exchange field. Symmetry lets the spins cant when they lie along some of these directions. The projected form leaves out the energy of that canting, which can exceed the whole anisotropy, and reverse its sign.", "The finest k-mesh has 2,304 points. The directions' energies are summed on it by tetrahedra, which have no smearing but converge more slowly with the k-mesh. The density, the spin and orbital moments and the elements' shares have a Gaussian smearing of 0.1 eV. The PAW data and the cutoff, of 561 eV, are the defaults of the DFT code."]}, "run_times": {"this_property": ["r²SCAN single point (6 atoms, 288 k-points, spin-polarised): 51 s on 4 vCPUs (Intel Xeon).", "NumPy and SciPy, dipolar sum over the spin density: 4 s on 4 vCPUs (Intel Xeon).", "r²SCAN single point with force-theorem magnetic anisotropy, continued from the converged state (6 atoms, 288 k-points, 2,304-point k-mesh for the non-self-consistent bands, spin-polarised): 4.5 min on 4 vCPUs (Intel Xeon).", "Together these used 22 vCPU-minutes."]}}